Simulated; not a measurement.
{"formula": "PdAu3In3Sn3", "space_group": "P3m1", "property": "orbital make-up of the electronic states", "method": {"name": "r²SCAN, with Löwdin's projections of the states", "program": "our DFT code", "known_error": "In our tests on 61 crystals, our DFT code and VASP agreed within 0.05 eV on a centre and 1 point on a share nine times in ten, but another choice of orbitals often changes a share by 10 to 60% of itself, and typically moves a centre by 0.1 eV, or by 0.3 for an early metal's d and 0.7 for a metal's p."}, "notes": ["Our DFT code projects the states on free atoms' orbitals, made orthogonal by Löwdin's method, and our own script averages over energy, so counts and shares are approximate.", "A shell's centre is the mean energy of the middle 80% of its filled states, over all its element's atoms, and its marks are the means around their 10% and 90% points. Its count includes its share of the bonds, so a formally empty shell has one too.", "Energies are from the Fermi level, and states are counted down to −12 eV, or −17 for In 5s, In 5p, Sn 5s and Sn 5p. A shell may have gaps between its marks, so its centre is a mean and needn't be a level. Weight in a distant band can pull a mark far out, and the centre too.", "Densities of states are of both spins, and are converged to about 5%, except beside narrow peaks and in dips. Those at the Fermi level are averaged over about 0.1 eV, so beside a steep edge they take in its tail.", "The rest of the states lies in shells that aren't named, such as most elements' outer s, or in no orbital, as between the atoms. Most metals' empty p shells aren't projected on, so their neighbours' counts and shares take in part of that weight.", "These states are calculated without spin–orbit coupling, which would split Au 5d, In 5p and Sn 5p."], "structure": {"cell": {"a": 4.46, "c": 13.313}, "sites": [["Pd", "1a", 0, 0, 0], ["Au", "1a", 0, 0, 0.2068], ["Au", "1b", "1/3", "2/3", 0.4998], ["Au", "1b", "1/3", "2/3", 0.7132], ["In", "1a", 0, 0, 0.421], ["In", "1b", "1/3", "2/3", 0.283], ["In", "1b", "1/3", "2/3", 0.9332], ["Sn", "1a", 0, 0, 0.7954], ["Sn", "1c", "2/3", "1/3", 0.0941], ["Sn", "1c", "2/3", "1/3", 0.603]], "relaxed_in": "r²SCAN", "starting_structure": "a calculated one, made by putting other elements into a structure from the Materials Project or the Crystallography Open Database and relaxing it with the learned potential PET-OMat"}, "values": {"filled_shells": {"Pd 4d": {"electrons_per_atom": 9.3, "centre_eV": -3.52, "lower_mark_eV": -5.2, "upper_mark_eV": -2.2}, "Au 5d": {"electrons_per_atom": 9.6, "centre_eV": -5.27, "lower_mark_eV": -6.4, "upper_mark_eV": -3.9}, "In 5s": {"electrons_per_atom": 1.2, "centre_eV": -5.59, "lower_mark_eV": -8.8, "upper_mark_eV": -1.3}, "In 5p": {"electrons_per_atom": 1.9, "centre_eV": -3.81, "lower_mark_eV": -8.4, "upper_mark_eV": -0.6}, "Sn 5s": {"electrons_per_atom": 1.6, "centre_eV": -7.12, "lower_mark_eV": -9.7, "upper_mark_eV": -1.9}, "Sn 5p": {"electrons_per_atom": 2.6, "centre_eV": -3.34, "lower_mark_eV": -7.0, "upper_mark_eV": -0.6}}, "states_at_the_fermi_level_per_eV_per_atom": 0.34, "mean_states_per_eV_per_atom_in_ranges_from_the_fermi_level": {"−1.5 to 0 eV": 0.38, "−0.3 to 0 eV": 0.33, "0 to 0.3 eV": 0.32, "0 to 1.5 eV": 0.34}, "shares_at_the_fermi_level_percent": {"Sn 5p": 31, "In 5p": 25, "In 5s": 10, "Sn 5s": 10, "Au 5d": 9, "Pd 4d": 6, "the rest": 10}, "states_at_the_fermi_level_per_eV_per_atom_of_its_element": {"Pd 4d": 0.19, "Au 5d": 0.098, "In 5s": 0.12, "In 5p": 0.28, "Sn 5s": 0.11, "Sn 5p": 0.36}}, "ground_state": {"method": "r²SCAN", "program": "our DFT code", "energy_above_hull_meV_per_atom": 17, "magnetic_order": "none"}, "notes_on_the_results": {"notes": ["Within 1.5 eV of the Fermi level the density of states, per eV and atom and averaged over about 0.1 eV, is highest (0.45) at −1.40 eV. Within 1.5 eV of the Fermi level it is lowest (0.30) at +0.25 eV."]}, "run_times": {"this_property": ["Our DFT code, r²SCAN single point with density of states (10 atoms, 243 k-points, 1,445-point k-mesh for the density of states): 37 s on 16 vCPUs (AMD EPYC)."]}}